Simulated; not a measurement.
{"material": "Hf0.5Zr0.5O2 with Tm on 6.25% of the cation sites and compensating vacancies on 1.56% of the O sites, stress-free", "series": ["Hf0.5Zr0.5O2 with 2 X on cation sites and 1 anion vacancy, in a cell of 32 formula units, stress-free: the element X changes", "Fluorite oxides with 2 Tm on cation sites and 1 anion vacancy, in a cell of 32 formula units, stress-free: the host changes", "Hf0.5Zr0.5O2 with 2n Tm on cation sites and n anion vacancies, in a cell of 32 formula units, stress-free: the number n changes"], "method": "Plane-wave PAW DFT in our DFT code, with static nuclei, in a neutral periodic cell of 32 formula units, Hf15Zr15Tm2O63. Structures were searched with the learned potential PET-MAD, which also proposed the steps, and relaxed on r²SCAN+rVV10's forces at the k-point (¼, ¼, ¼). Values in r²SCAN, PBEsol and LDA are each relaxed again in that functional, on its own lattice, and HSE06's are single points on the r²SCAN+rVV10 structures. Energies, gaps and charges are taken on four k-points that include Γ, after a search for lower electronic states, which also tries spin in the main method, and in the others if the gap is narrow. A gap is between the last filled and the first empty level there, a defect's included. The smooth cutoff is centred at 570 eV, or 510 eV in HSE06. The cell's edges are free and its angles held, but for the monoclinic phase's own. The polar phase's long axis is a, its polar and spacer layers alternate along b, and its polar axis is c. Space groups are those of the pure oxides. Each phase was tested for a plateau by relaxing its atoms further, towards 0.001 eV/Å, and then its cell if they moved, and any fall of over 0.5 meV per formula unit was kept. The cations are in one fixed quasi-random arrangement. The 4f shell of Tm is held in the core. Coordinations are Hoppe's effective ones, with their weighted bond lengths. PET-MAD tried each compensating vacancy or guest anion on each site in turn, separately in each stress-free phase. The search for the tetragonal phase leans against forms in which Hf and Zr lose their eighth bond, and of two searches for a sevenfold phase, one that keeps it whole is preferred to one that half collapses. Two cells' levels are lined up by the mean electrostatic potential at their O atoms. There is no vibrational, surface or interface energy.", "known_errors": ["The checks against measurements give mean differences, for r²SCAN+rVV10 unless another method is named. Our marks were set beforehand. A value's is in brackets, and changes between compositions or stresses have to be within 50% of their size, with 80% going the right way.", "The polar phase's lattice constants, against measured ones of HfO2 with Ce, Y or Zr and of ZrO2: 0.6% off on 16 values (mark 1%). This met our marks.", "The HSE06 gap, against a film of Hf0.5Zr0.5O2: 6% too high on 1 value (mark 10%). This met our marks.", "The tetragonal phase's energy over the monoclinic's at 0 K, against the heats of that change in hot HfO2 and ZrO2: 28% too high on 2 values (mark 30%); the change is 98% off. This missed our marks.", "Whether the dopants with which one lab found a high remanent polarisation (Y, La, Sr, Ba, Nd, Sm and Er) favour polar over monoclinic HfO2, at 6.25%, more than those with a low one (Al, Ga, In, Mg, Co and Ni): 42 of 42 pairs go the right way. This met our marks. The order within either group wasn't tested.", "Which way HfO2's phases move with more Y, Sr, Ba, Mg or Ce, against experiment: 5 of 6 go the right way. This met our marks. The wrong one is Mg's.", "Other dopants weren't checked, nor the effects of vacancies or strain.", "VASP's r²SCAN+rVV10 differs by 6% on 23 energies (of 36 meV per formula unit on average).", "In undoped crystals, on 33 energies (of 47 meV per formula unit on average), the differences from the RPA are 6% for r²SCAN+rVV10, 33% for r²SCAN, 13% for PBEsol, 35% for LDA and 50% for HSE06.", "A doped cell's stress-free phases are searched twice, the second time harder. So a lower form may remain.", "Another quasi-random arrangement of the dopants changed 84 energies between phases by 24% on average, and 28 meV per formula unit at most."], "energy_over_the_polar_phase_meV_per_formula_unit": {"monoclinic (P2₁/c)": {"r²SCAN+rVV10": -30.2, "r²SCAN": -47.8, "PBEsol": -47.7, "LDA": -34.3, "HSE06": -59.6, "methods_agree_on_the_sign": "yes"}, "antipolar orthorhombic (Pbca)": {"r²SCAN+rVV10": -13.3, "r²SCAN": -9.8, "PBEsol": -10.6, "LDA": -12.4, "HSE06": -7.0, "methods_agree_on_the_sign": "yes"}, "tetragonal (P4₂/nmc)": {"r²SCAN+rVV10": 20.5, "r²SCAN": 26.3, "PBEsol": 19.6, "LDA": 3.5, "HSE06": 23.8, "methods_agree_on_the_sign": "yes"}}, "lowest_of_these": {"r²SCAN+rVV10": "monoclinic", "r²SCAN": "monoclinic", "PBEsol": "monoclinic", "LDA": "monoclinic", "HSE06": "monoclinic"}, "r²SCAN+rVV10_over_the_polar_phase_in_two_other_quasi_random_arrangements_searched_once_meV_per_formula_unit": [{"monoclinic": -36.3, "antipolar": -16.8, "tetragonal": 17.3}, {"monoclinic": -32.8, "antipolar": -13.9, "tetragonal": 17.0}], "changes": {"from": "Hf0.5Zr0.5O2, stress-free", "the monoclinic (P2₁/c) phase's energy over the polar phase's, in meV per formula unit": {"r²SCAN+rVV10": 8.7, "r²SCAN": 7.9, "PBEsol": 8.7, "LDA": 9.9, "HSE06": 6.0, "methods_agree_on_the_sign": "yes"}, "the antipolar orthorhombic (Pbca) phase's energy over the polar phase's, in meV per formula unit": {"r²SCAN+rVV10": 3.5, "r²SCAN": 3.2, "PBEsol": 3.4, "LDA": 3.5, "HSE06": 3.5, "methods_agree_on_the_sign": "yes"}, "the tetragonal (P4₂/nmc) phase's energy over the polar phase's, in meV per formula unit": {"r²SCAN+rVV10": -33.4, "r²SCAN": -30.1, "PBEsol": -30.9, "LDA": -35.7, "HSE06": -30.4, "methods_agree_on_the_sign": "yes"}, "the polar phase's gap, in eV": {"r²SCAN+rVV10": -0.79, "r²SCAN": -0.72, "PBEsol": -0.64, "LDA": -0.7, "HSE06": -0.81, "methods_agree_on_the_sign": "yes"}, "the polar phase's last filled and first empty levels, in eV": {"HSE06": [0.0, -0.81]}}, "phases": {"polar orthorhombic (Pca2₁)": {"search": "PET-MAD relaxed 91 starts, of which 90 kept this phase, and r²SCAN+rVV10 refined 18.", "r²SCAN+rVV10": {"a_b_c_A": [5.259, 5.052, 5.088], "volume_per_cation_site_A3": 33.8, "by_element": {"Tm": {"coordination": 6.4, "bond_A": 2.238, "bader_charge_e": 2.2}, "Hf": {"coordination": 6.7, "bond_A": 2.131, "bader_charge_e": 2.73}, "Zr": {"coordination": 6.6, "bond_A": 2.142, "bader_charge_e": 2.69}, "O": {"coordination": 3.4, "bond_A": 2.139, "bader_charge_e": -1.36}}, "mean_anion_shifts_from_fluorite_A": {"tetragonal_along_a": 0.344, "polar_along_c": 0.273, "antipolar_along_c": 0.269}, "rms_shift_from_the_pure_phase_A": 0.09}, "r²SCAN": {"a_b_c_A": [5.274, 5.064, 5.103]}, "PBEsol": {"a_b_c_A": [5.251, 5.047, 5.081]}, "LDA": {"a_b_c_A": [5.204, 5.01, 5.039]}, "gap_eV": {"r²SCAN+rVV10": 3.79, "r²SCAN": 3.86, "PBEsol": 3.39, "LDA": 3.35, "HSE06": 4.91}, "lowest_sites_found": [{"what": "anion vacancy", "bonded_sites": ["Hf", "Tm", "Zr"], "nearest_dopant_A": 2.0}]}, "monoclinic (P2₁/c)": {"search": "PET-MAD relaxed 91 starts, of which 91 kept this phase, and r²SCAN+rVV10 refined 18.", "r²SCAN+rVV10": {"a_b_c_A": [5.304, 5.143, 5.207], "angles_deg": [90.0, 90.0, 99.2], "volume_per_cation_site_A3": 35.05, "by_element": {"Tm": {"coordination": 6.8, "bond_A": 2.251, "bader_charge_e": 2.21}, "Hf": {"coordination": 6.6, "bond_A": 2.123, "bader_charge_e": 2.72}, "Zr": {"coordination": 6.6, "bond_A": 2.137, "bader_charge_e": 2.68}, "O": {"coordination": 3.4, "bond_A": 2.136, "bader_charge_e": -1.35}}}, "r²SCAN": {"a_b_c_A": [5.332, 5.163, 5.208], "angles_deg": [90.0, 90.0, 99.4]}, "PBEsol": {"a_b_c_A": [5.304, 5.142, 5.197], "angles_deg": [90.0, 90.0, 99.6]}, "LDA": {"a_b_c_A": [5.252, 5.098, 5.162], "angles_deg": [90.0, 90.0, 99.5]}, "gap_eV": {"r²SCAN+rVV10": 4.09, "r²SCAN": 4.15, "PBEsol": 3.65, "LDA": 3.59, "HSE06": 5.2}, "last_filled_and_first_empty_levels'_shifts_from_the_polar_phase_eV": {"HSE06": [0.04, 0.34]}, "lowest_sites_found": [{"what": "anion vacancy", "bonded_sites": ["Hf", "Hf", "Zr"], "nearest_dopant_A": 3.6}]}, "antipolar orthorhombic (Pbca)": {"search": "PET-MAD relaxed 91 starts, of which 91 kept this phase, and r²SCAN+rVV10 refined 18.", "r²SCAN+rVV10": {"a_b_c_A": [5.25, 5.026, 5.091], "volume_per_cation_site_A3": 33.58, "by_element": {"Tm": {"coordination": 6.4, "bond_A": 2.237, "bader_charge_e": 2.2}, "Hf": {"coordination": 6.8, "bond_A": 2.133, "bader_charge_e": 2.73}, "Zr": {"coordination": 6.7, "bond_A": 2.146, "bader_charge_e": 2.69}, "O": {"coordination": 3.4, "bond_A": 2.141, "bader_charge_e": -1.36}}}, "r²SCAN": {"a_b_c_A": [5.259, 5.04, 5.106]}, "PBEsol": {"a_b_c_A": [5.243, 5.021, 5.084]}, "LDA": {"a_b_c_A": [5.202, 4.981, 5.041]}, "gap_eV": {"r²SCAN+rVV10": 3.91, "r²SCAN": 4.0, "PBEsol": 3.51, "LDA": 3.47, "HSE06": 5.03}, "last_filled_and_first_empty_levels'_shifts_from_the_polar_phase_eV": {"HSE06": [-0.1, 0.03]}, "lowest_sites_found": [{"what": "anion vacancy", "bonded_sites": ["Hf", "Tm", "Zr"], "nearest_dopant_A": 2.0}]}, "tetragonal (P4₂/nmc)": {"search": "PET-MAD relaxed 91 starts, of which 91 kept this phase, and r²SCAN+rVV10 refined 18.", "r²SCAN+rVV10": {"a_b_c_A": [5.165, 5.077, 5.085], "volume_per_cation_site_A3": 33.33, "by_element": {"Tm": {"coordination": 7.7, "bond_A": 2.299, "bader_charge_e": 2.23}, "Hf": {"coordination": 6.6, "bond_A": 2.138, "bader_charge_e": 2.73}, "Zr": {"coordination": 6.9, "bond_A": 2.162, "bader_charge_e": 2.7}, "O": {"coordination": 3.4, "bond_A": 2.158, "bader_charge_e": -1.36}}, "rms_shift_from_the_pure_phase_A": 0.12, "share_of_Hf_and_Zr_with_eight_bonds_of_those_that_vacancies_allow": 0.99}, "r²SCAN": {"a_b_c_A": [5.19, 5.089, 5.096]}, "PBEsol": {"a_b_c_A": [5.151, 5.07, 5.077]}, "LDA": {"a_b_c_A": [5.087, 5.029, 5.038]}, "gap_eV": {"r²SCAN+rVV10": 4.65, "r²SCAN": 4.68, "PBEsol": 4.1, "LDA": 4.03, "HSE06": 5.79}, "last_filled_and_first_empty_levels'_shifts_from_the_polar_phase_eV": {"HSE06": [-0.1, 0.79]}, "lowest_sites_found": [{"what": "anion vacancy", "bonded_sites": ["Hf", "Hf", "Zr", "Zr"], "nearest_dopant_A": 4.0}]}, "non-polar orthorhombic (Pbcn)": {"search": "PET-MAD relaxed 91 starts, of which 90 kept this phase, and r²SCAN+rVV10 refined 18.", "not_found": "In r²SCAN+rVV10 it relaxed to a structure nearer to the polar phase. It ended 0.09 Å rms from the pure polar phase, with 0 atoms over 0.7 Å from its sites, and 6% of the way to another variant of it. That end lies at +0.4 meV per formula unit from the polar phase."}}, "r²SCAN+rVV10_structure_of_the_polar_phase": {"cell_A": [[10.518, 0.0, 0.0], [0.0, 10.105, 0.0], [0.0, 0.0, 10.176]], "fractional_positions": {"Tm": "0.0128 0.0056 0.0021; 0.2325 0.5171 0.2584", "Hf": "0.0158 0.0098 0.4983; 0.9813 0.2409 0.7497; 0.0155 0.5093 0.5032; 0.9840 0.7420 0.2499; 0.2646 0.2414 0.5015; 0.2661 0.7441 0.5020; 0.5016 0.2366 0.2595; 0.4855 0.2414 0.7513; 0.5140 0.5095 0.9970; 0.5135 0.5117 0.4966; 0.4838 0.7426 0.2487; 0.7337 0.0091 0.7519; 0.7657 0.2422 0.0000; 0.7677 0.2417 0.5021; 0.7668 0.7387 0.9969", "Zr": "0.9837 0.2439 0.2499; 0.0152 0.5088 0.0000; 0.9827 0.7412 0.7505; 0.2344 0.0113 0.2529; 0.2320 0.0059 0.7448; 0.2591 0.2328 0.9824; 0.2342 0.5081 0.7486; 0.2645 0.7416 0.9982; 0.5160 0.0080 0.0031; 0.5162 0.0062 0.5026; 0.4852 0.7409 0.7501; 0.7403 0.0068 0.2499; 0.7326 0.5110 0.2493; 0.7324 0.5073 0.7482; 0.7664 0.7428 0.5002", "O": "0.1418 0.1504 0.1267; 0.1172 0.1482 0.3758; 0.1310 0.1455 0.6220; 0.1195 0.1481 0.8669; 0.0718 0.4043 0.1755; 0.1769 0.4082 0.4428; 0.0627 0.4115 0.6854; 0.1870 0.4115 0.9358; 0.1267 0.6550 0.1236; 0.1146 0.6493 0.3792; 0.1347 0.6443 0.6249; 0.1159 0.6402 0.8735; 0.0689 0.9130 0.1972; 0.1872 0.9160 0.4374; 0.0643 0.9099 0.6771; 0.1877 0.9057 0.9214; 0.3853 0.1407 0.1267; 0.3712 0.1106 0.3753; 0.3849 0.1092 0.6244; 0.3677 0.1004 0.8728; 0.4178 0.3536 0.4066; 0.3157 0.3373 0.6801; 0.4283 0.3424 0.9277; 0.3852 0.6074 0.1237; 0.3714 0.6178 0.3801; 0.3830 0.6045 0.6251; 0.3669 0.6062 0.8741; 0.3219 0.8492 0.1745; 0.4331 0.8451 0.4271; 0.3189 0.8398 0.6774; 0.4371 0.8395 0.9306; 0.6383 0.1443 0.1287; 0.6215 0.1433 0.3808; 0.6354 0.1455 0.6291; 0.6135 0.1445 0.8787; 0.5526 0.4081 0.1748; 0.6738 0.4039 0.4245; 0.5631 0.4071 0.6732; 0.6788 0.4075 0.9278; 0.6319 0.6446 0.1245; 0.6153 0.6450 0.3742; 0.6316 0.6423 0.6229; 0.6171 0.6440 0.8746; 0.5662 0.9144 0.1841; 0.6845 0.9098 0.4307; 0.5664 0.9106 0.6816; 0.6830 0.9111 0.9323; 0.8806 0.1137 0.1298; 0.8677 0.1067 0.3785; 0.8835 0.1050 0.6250; 0.8602 0.1113 0.8719; 0.8134 0.3456 0.1776; 0.9281 0.3442 0.4299; 0.8157 0.3403 0.6778; 0.9334 0.3385 0.9301; 0.8816 0.6062 0.1247; 0.8657 0.6058 0.3743; 0.8825 0.6058 0.6249; 0.8637 0.5992 0.8743; 0.8190 0.8411 0.1749; 0.9329 0.8415 0.4298; 0.8138 0.8406 0.6806; 0.9288 0.8292 0.9257"}}, "run_times": ["one phase's search with PET-MAD, and its r²SCAN+rVV10 relaxations in our DFT code, 20 runs (95 atoms): 584 to 3,306 s each on 8 vCPUs (AMD EPYC, AMD EPYC 9755, Intel Xeon, Intel Xeon 6975P-C).", "tighter r²SCAN+rVV10 relaxations of the phases in our DFT code, 12 runs (95 atoms): 52 to 322 s each on 8 vCPUs (AMD EPYC 9755, Intel Xeon 6975P-C).", "r²SCAN+rVV10 single points in our DFT code, with a search for lower electronic states and Bader charges (95 atoms): 1,900 s on 8 vCPUs (AMD EPYC 9755).", "the phases, bands and saddle relaxed again in r²SCAN, in our DFT code, with steps from PET-MAD (95 atoms): 3,954 s on 8 vCPUs (AMD EPYC 9755).", "tighter r²SCAN relaxations of the phases in our DFT code (95 atoms): 341 s on 8 vCPUs (AMD EPYC 9755).", "r²SCAN single points in our DFT code, with a search for lower electronic states (95 atoms): 843 s on 8 vCPUs (AMD EPYC 9755).", "the phases, bands and saddle relaxed again in PBEsol, in our DFT code, with steps from PET-MAD (95 atoms): 2,857 s on 8 vCPUs (AMD EPYC 9755).", "tighter PBEsol relaxations of the phases in our DFT code (95 atoms): 193 s on 8 vCPUs (AMD EPYC 9755).", "PBEsol single points in our DFT code, with a search for lower electronic states (95 atoms): 582 s on 8 vCPUs (AMD EPYC 9755).", "the phases, bands and saddle relaxed again in LDA, in our DFT code, with steps from PET-MAD (95 atoms): 2,242 s on 8 vCPUs (AMD EPYC 9755).", "tighter LDA relaxations of the phases in our DFT code (95 atoms): 214 s on 8 vCPUs (AMD EPYC 9755).", "LDA single points in our DFT code, with a search for lower electronic states (95 atoms): 534 s on 8 vCPUs (AMD EPYC 9755).", "HSE06 single points in our DFT code, with a search for lower electronic states (95 atoms): 96 s on one H100.", "r²SCAN+rVV10 single points in our DFT code, with a search for lower electronic states, 2 runs (95 atoms): 236 to 262 s each on 8 vCPUs (AMD EPYC 9755)."]}